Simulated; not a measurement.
{"formula": "La2Hf2O7", "space_group": "Fd-3m", "property": "relaxed structure and ground state", "method": {"name": "SCAN", "program": "VASP 6.6.1", "in_general": "The crystal is relaxed with density functional theory in VASP, a plane-wave PAW code, using SCAN, a meta-GGA functional, with spin. DFT starts from a learned potential's guess (PET-MAD or PET-OMat) where that lies near the starting structure, and from the starting structure too where the guess goes far. A few collinear magnetic orders are tried wherever a moment survives, and the relaxation keeps the starting symmetry unless such an order lowers it. All this is at 0 K, for perfectly ordered crystals, without zero-point energy, spin–orbit coupling, a Hubbard U or long-range dispersion forces. VASP gives the energies, forces and stresses, and our own optimiser moves the atoms and the cell, with the stress corrected for the finite cutoff."}, "values": {"volume_Å3_per_atom": 14.07, "density_g_per_cm3": 8.01, "formation_energy_eV_per_atom": -3.856, "band_gap_eV": 4.77, "least_direct_gap_eV": 4.84, "magnetic_order": "none"}, "structure": {"origin_choice": 2, "cell": {"a": 10.739}, "sites": [["La", "16c", 0, 0, 0], ["Hf", "16d", 0.5, 0.5, 0.5], ["O", "8a", 0.125, 0.125, 0.125], ["O", "48f", 0.4202, 0.125, 0.125]], "relaxed_in": "SCAN", "starting_structure": "a calculated one from the Materials Project", "before_relaxation": {"space_group": "Fd-3m", "origin_choice": 2, "cell": {"a": 10.739}, "sites": [["La", "16c", 0, 0, 0], ["Hf", "16d", 0.5, 0.5, 0.5], ["O", "8a", 0.125, 0.125, 0.125], ["O", "48f", 0.4205, 0.125, 0.125]]}}, "notes_on_the_results": {"notes": ["Relaxed La₂Hf₂O₇: space group Fd-3m, 22 atoms in the primitive cell, 14.07 Å³ per atom, 8.01 g/cm³", "Neighbours: La has 8 O (2 at 2.33 and 6 at 2.64 Å, the nearest two 180° apart). Hf has 6 O at 2.08 Å [HfO₆ octahedron, angles 83 to 97°]. O1 has 4 La at 2.33 Å. O2 has 2 Hf at 2.08 Å (131° apart) and 2 La at 2.64 Å. The shortest La–La distance is 3.80 Å, La–Hf 3.80 Å and Hf–Hf 3.80 Å.", "Formation energy: −3.856 eV per atom, from double hcp La (space group P6_3/mmc), hcp Hf (space group P6_3/mmc) and O₂ molecules.", "Magnetism: no moments survive from a start with parallel spins.", "Band gap (SCAN): 4.77 eV, indirect, from Γ to a point near k = (0.89, 0, 0). The least direct gap is 4.84 eV, at a point near k = (0.89, 0, 0). Here k is in the reciprocal axes of the conventional cell."]}, "run_times": {"this_calculation": ["The learned potential PET-MAD, first guess at the structure, which DFT may not use (22 atoms): 8 s on 4 vCPUs (AMD EPYC).", "VASP, SCAN single point, 2 runs (22 atoms): 6.4 min (16 k-points, spin-polarised, light settings) and 12 min (4×4×4 k-mesh) on 4 vCPUs (AMD EPYC).", "The learned potential PET-OMat, finite-difference Hessian to precondition DFT's relaxation (22 atoms): 11 s on 4 vCPUs (AMD EPYC).", "VASP, SCAN relaxation (22 atoms, 16 k-points, 3 steps): 21 min on 4 vCPUs (AMD EPYC).", "VASP, SCAN single point with band energies (22 atoms, 3×3×3 k-mesh, bands at 31 k-points): 48 min on 4 vCPUs (AMD EPYC).", "Together these used 5.8 vCPU-hours."]}}